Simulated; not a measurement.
{"formula": "Ag4PuF10", "space_group": "I4/m", "property": "relaxed structure and formation energy", "method": {"name": "r²SCAN+U (U = 1 eV on Pu)", "program": "dft", "known_error": "On 18 oxides and halides of Np and Pu in our tests, each left out of the fit of its elements' energies, it missed measured formation enthalpies by 0.04 eV per atom on average, but, partly against estimated enthalpies, it put some halides 0.05 to 0.27 too low."}, "notes": ["A learned potential took the relaxation's first steps, and DFT finished it. No distortion of lower symmetry was looked for, except any that an order of spins or orbitals brings, so the crystal may be unstable against one.", "The values with spin–orbit coupling rest on a further run, with no atom moved and the spins started along c. All the others leave it out.", "The hull is built from a list of measured and predicted phases of these elements, in the same method. Most of those were relaxed by a learned potential and then loosely by DFT, which in a few left the potential's cell as it was.", "The energies of the metals with a U, and of O₂, F₂ and Cl₂, each have a shift that is fitted to measured formation enthalpies.", "The density takes Pu's mass number as 244.", "The states at the Fermi level are averaged over about 0.1 eV.", "A label such as F1 counts that element's sites, in the structure's order.", "The formation energy is relative to fcc Ag, Pu's fitted energy and F₂'s fitted energy.", "Our list of phases has no other structure of this formula, so none was compared.", "The moments on plutonium are the spins alone, without the orbital moment, which opposes the spin and is usually as large or larger. The real moments on plutonium, and their order, may be quite different, or they may vanish.", "Plutonium has no stable isotope, so this crystal is radioactive.", "The formation energy isn't corrected for spin–orbit coupling.", "r²SCAN+U can choose the wrong magnetic order, or give one to a crystal that really has none."], "caution": "Some of these results are doubtful; see the notes after them.", "structure": {"cell": {"a": 8.748, "c": 5.511}, "sites": [["Ag", "8h", 0.1935, 0.411, 0], ["Pu", "2a", 0, 0, 0], ["F", "4d", 0, 0.5, 0.25], ["F", "16i", 0.1171, 0.1726, 0.2412]], "relaxed_in": "r²SCAN+U (U = 1 eV on Pu)", "before_relaxation": {"source": "a calculated one from the Alexandria database", "space_group": "I4/m", "cell": {"a": 8.953, "c": 5.639}, "sites": [["Ag", "8h", 0.1914, 0.4123, 0], ["Pu", "2a", 0, 0, 0], ["F", "4d", 0, 0.5, 0.25], ["F", "16i", 0.1204, 0.1614, 0.2304]]}}, "values": {"formation_energy_eV_per_atom": -2.142, "energy_above_hull_meV_per_atom": 23, "band_gap_eV": 0.0, "states_at_fermi_level_per_eV_per_atom": 0.47, "unenhanced_sommerfeld_coefficient_mJ_per_K2_per_mol_of_atoms": 1.11, "density_g_per_cm3": 6.82, "volume_Å3_per_atom": 14.06, "magnetic_order": "ferrimagnetic", "kind_of_order_is_decided_in_this_method": true, "net_moment_μB_per_formula_unit": 2.0, "band_gap_with_spin_orbit_eV": 0.0, "states_at_fermi_level_with_spin_orbit_per_eV_per_atom": 0.48, "dimensions_of_bonding": 3, "is_polar": false, "nearest_neighbours_Å": {"Pu–F": 2.26, "Ag–F": 2.31}, "neighbours": {"Ag": "8 F at 2.31 to 2.58 Å [AgF₈ cube]", "Pu": "8 F at 2.26 Å [PuF₈ cube]", "F1": "4 Ag at 2.32 Å", "F2": "1 Pu at 2.26 Å and 3 Ag (1 at 2.31, 1 at 2.56 and 1 at 2.58 Å)"}, "shortest_distances_of_other_pairs_Å": {"Ag–Ag": 3.73, "Ag–Pu": 3.92}, "lowest_mixture_of_other_formulas": [{"formula": "Ag2PuF6", "space_group": "P-62m", "share_of_atoms": 0.6, "formation_energy_eV_per_atom": -2.712, "structure_is_from": "our own calculations"}, {"formula": "AgF2", "space_group": "Pbca", "share_of_atoms": 0.4, "formation_energy_eV_per_atom": -1.342, "structure_is_from": "the Materials Project"}], "energy_above_that_mixture_meV_per_atom": 23}, "notes_on_the_results": {"notes": ["Through its 8 F, Ag shares edges with 9 Ag and 3 Pu. Through its 8 F, Pu shares edges with 12 Ag.", "An order of the f orbitals strains the crystal by up to 0.3% and shifts atoms by up to 0.02 Å, which is averaged out in the structure that is given.", "Occupations of the f shells' natural orbitals, out of 1 for each spin, with U = 1 eV on Pu: Pu, majority 0.98 × 4, 0.16, 0.08 × 2 and minority 0.13, 0.06 × 2, 0.05, 0.04 × 3. These 5f orbitals are found without spin–orbit coupling, which would mix them, so the real states are combinations of them.", "The electrons with a U may settle in several states, and this is the lowest that a search found in this cell. The orbitals with a U have less symmetry than the starting structure, and the atoms were free to follow.", "Its Fermi level lies about 0.3 eV below a gap of about 1.3 eV, with 2 holes between them for every 15 atoms.", "The crystal comes out as a metal with its U, which suits insulators: a U favours moments, and an order of charges or orbitals that would open a gap can be missed."]}, "run_times": {"relaxation_and_ground_state": ["The learned potential PET-OMat, first guess at the structure, which DFT may not use (15 atoms): 7 s on 4 vCPUs (AMD EPYC).", "r²SCAN+U single point, 6 runs (15 atoms, spin-polarised): from 44 s (36 k-points, light settings) to 2.8 min (45 k-points) on 4 vCPUs (Intel Xeon), summing to 8.0 min.", "r²SCAN+U single point, 26 runs (spin-polarised, light settings): from 16 s (15 atoms, 144 k-points) to 4.2 min (60 atoms, 36 k-points) on 16 vCPUs, summing to 32 min.", "r²SCAN+U search for the lowest filling of the orbitals, 3 runs (15 atoms, spin-polarised, light settings): from 29 s (16 k-points) to 8.8 min (3×3×3 k-mesh) on 4 vCPUs (Intel Xeon), summing to 12 min.", "r²SCAN+U relaxation, 5 runs (spin-polarised): from 2.3 min (15 atoms, 180 k-points, 3 steps) to 33 min (30 atoms, 192 k-points, 10 steps) on 16 vCPUs (Intel Xeon), summing to 53 min.", "r²SCAN+U single point with band energies, 2 runs (15 atoms, 384 k-points, spin-polarised): 2.0 min (bands at 35 k-points) and 3.0 min (bands at 324 k-points) on 16 vCPUs (Intel Xeon).", "r²SCAN+U single point with density of states (15 atoms, 135 k-points, 1,080-point k-mesh for the density of states, spin-polarised): 86 s on 16 vCPUs (Intel Xeon).", "r²SCAN+U+SOC single point with density of states (15 atoms, 135 k-points, 1,080-point k-mesh for the density of states): 9.6 min on 16 vCPUs (Intel Xeon).", "Together these used 28 vCPU-hours."]}}